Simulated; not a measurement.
{"formula": "Co9Si4B2", "space_group": "I-42m", "property": "relaxed structure and formation energy", "method": {"name": "r²SCAN", "program": "dft", "known_error": "On magnetic metals in our tests, it missed measured formation enthalpies by 0.08 eV per atom and volumes by 2% on average. Its competing phases and elements may have used one too. Put on one zero, their energies agreed within 0.13 meV per atom in nine of ten, but about one magnetic run in fifty ended in another state."}, "notes": ["A learned potential took the relaxation's first steps, and DFT finished it. No distortion of lower symmetry was looked for, except any that an order of spins or orbitals brings, so the crystal may be unstable against one.", "The hull is built from a list of measured and predicted phases of these elements, in the same method. Most of those were relaxed by a learned potential and then loosely by DFT, which in a few left the potential's cell as it was.", "In our tests the cohesive energies of 22 transition metals missed by 0.4 eV per atom on average, and a compound carries its elements' errors in proportion.", "The states at the Fermi level are averaged over about 0.1 eV.", "A label such as Co1 counts that element's sites, in the structure's order.", "Our list of phases has no other structure of this formula, so none was compared.", "r²SCAN puts the magnetic metals Cr, Fe and Co too low in energy beside many of their compounds, so one that has been made can seem unstable, most of all where that element is among its competing phases. In our tests, the formation energies of CoSb, Co₂P, Zr₂Co, HfCo₂, FeGe, FeSi and Cr₃Si lay about 0.1 to 0.2 eV per atom above measured ones, but those of Pt's alloys with Cr or Fe (CrPt₃, FePt, FePt₃ and Fe₃Pt) lay about as far below.", "r²SCAN can give a metal moments that are too large, or that the real one lacks, and can choose the wrong order."], "structure": {"cell": {"a": 8.479, "c": 4.151}, "sites": [["Co", "2a", 0, 0, 0], ["Co", "16j", 0.0774, 0.2947, 0.2437], ["Si", "8i", 0.1553, 0.1553, 0.7068], ["B", "4c", 0, 0.5, 0]], "relaxed_in": "r²SCAN", "before_relaxation": {"source": "a calculated one, made by putting other elements into a structure from the Materials Project or the Crystallography Open Database and relaxing it with the learned potential PET-OMat", "space_group": "I-42m", "cell": {"a": 8.526, "c": 4.188}, "sites": [["Co", "2a", 0, 0, 0], ["Co", "16j", 0.078, 0.2972, 0.2468], ["Si", "8i", 0.1549, 0.1549, 0.7117], ["B", "4c", 0, 0.5, 0]]}}, "values": {"formation_energy_eV_per_atom": -0.342, "energy_above_hull_meV_per_atom": 0, "cohesive_energy_eV_per_atom": 5.25, "band_gap_eV": 0.0, "states_at_fermi_level_per_eV_per_atom": 0.28, "unenhanced_sommerfeld_coefficient_mJ_per_K2_per_mol_of_atoms": 0.65, "density_g_per_cm3": 7.39, "volume_Å3_per_atom": 9.95, "magnetic_order": "ferromagnetic", "kind_of_order_is_decided_in_this_method": true, "net_moment_μB_per_formula_unit": 6.37, "dimensions_of_bonding": 3, "is_polar": false, "nearest_neighbours_Å": {"B–B": 2.08, "Co–B": 2.12, "Co–Si": 2.22}, "neighbours": {"Co1": "4 Si at 2.22 Å and 8 Co at 2.77 Å", "Co2": "2 B at 2.12 and 2.14 Å, 4 Si (2 at 2.31, 1 at 2.35 and 1 at 2.61 Å) and 8 Co at 2.41 to 2.77 Å", "Si": "9 Co at 2.22 to 2.61 Å", "B": "2 B at 2.08 Å and 8 Co (4 at 2.12 and 4 at 2.14 Å)"}, "shortest_distances_of_other_pairs_Å": {"Si–Si": 3.08}, "lowest_mixture_of_other_formulas": [{"formula": "Co19Si8B4", "space_group": "C2", "share_of_atoms": 0.886, "formation_energy_eV_per_atom": -0.329, "structure_is_from": "the Materials Project"}, {"formula": "CoSi", "space_group": "P2_13", "share_of_atoms": 0.076, "formation_energy_eV_per_atom": -0.479, "structure_is_from": "the Materials Project"}, {"formula": "CoB", "space_group": "Pnma", "share_of_atoms": 0.038, "formation_energy_eV_per_atom": -0.287, "structure_is_from": "the Materials Project"}], "energy_above_that_mixture_meV_per_atom": -4}, "notes_on_the_results": {"notes": ["The formation energy is relative to ferromagnetic fcc Co (lower in r²SCAN than its usual form), diamond Si and α-rhombohedral B.", "Its electrons could fill whole bands, but these overlap the next by at least 1.16 eV."]}, "run_times": {"relaxation_and_ground_state": ["The learned potential PET-OMat, first guess at the structure, which DFT may not use (15 atoms): 9 s on 4 vCPUs (Intel Xeon).", "r²SCAN single point, 6 runs: from 11 s (15 atoms, 320 k-points, light settings) to 4.0 min (30 atoms, 300 k-points, spin-polarised) on 4 vCPUs, summing to 6.9 min.", "r²SCAN single point (30 atoms, 160 k-points, spin-polarised, light settings): 23 s on 16 vCPUs (AMD EPYC).", "r²SCAN single point (30 atoms, 160 k-points, spin-polarised, light settings): 4 s on one H100 GPU.", "r²SCAN relaxation (15 atoms, 320 k-points, spin-polarised, 6 steps): 4 s on one H100 GPU.", "r²SCAN relaxation (30 atoms, 160 k-points, spin-polarised, 5 steps): 68 s on 16 vCPUs (AMD EPYC).", "r²SCAN single point (15 atoms, 320 k-points, spin-polarised, light settings): 10 s on one H100 GPU.", "r²SCAN single point, 4 runs (spin-polarised, light settings): from 1.8 min to 8.5 min (both of those: 15 atoms, 320 k-points) on 4 vCPUs, summing to 18 min.", "r²SCAN single point (15 atoms, 320 k-points, spin-polarised, light settings): 1.7 min on 16 vCPUs (AMD EPYC).", "r²SCAN single point, with its SCF unconverged (15 atoms, 320 k-points, spin-polarised, light settings): 10 min on 4 vCPUs (Intel Xeon Platinum 8488C).", "r²SCAN single point with band energies (15 atoms, 648 k-points, bands at 150 k-points, spin-polarised): 41 s on 16 vCPUs (AMD EPYC).", "Together these used 3.4 vCPU-hours and 19 s of an H100."]}}